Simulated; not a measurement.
{"formula": "Ba2HfVS6", "space_group": "Fm-3m", "property": "orbital make-up of the electronic states", "method": {"name": "r²SCAN, with Löwdin's projections of the states", "program": "our DFT code", "known_error": "In our tests on 61 crystals, our DFT code and VASP agreed within 0.05 eV on a centre and 1 point on a share nine times in ten, but another choice of orbitals often changes a share by 10 to 60% of itself, and typically moves a centre by 0.1 eV, or by 0.3 for an early metal's d and 0.7 for a metal's p."}, "notes": ["Our DFT code projects the states on free atoms' orbitals, made orthogonal by Löwdin's method, and our own script averages over energy, so counts and shares are approximate.", "A shell's centre is the mean energy of the middle 80% of its filled states, over all its element's atoms, and its marks are the means around their 10% and 90% points. Its count includes its share of the bonds, so a formally empty shell has one too.", "Energies are from the Fermi level, and states are counted down to −17 eV. A shell may have gaps between its marks, so its centre is a mean and needn't be a level. Weight in a distant band can pull a mark far out, and the centre too.", "Densities of states are of both spins, and are converged to about 5%, except beside narrow peaks and in dips. Those at the Fermi level are averaged over about 0.1 eV, so beside a steep edge they take in its tail.", "The rest of the states lies in shells that aren't named, such as most elements' outer s, or in no orbital, as between the atoms. Most metals' empty p shells aren't projected on, so their neighbours' counts and shares take in part of that weight.", "The empty d shell of Ba is projected on for the shares, and not for the counts.", "The d shell of Ba is wide enough to take in part of the neighbours' states, so its weight at the Fermi level can be too high.", "These states are calculated without spin–orbit coupling, which would split Ba 5p and Hf 5d.", "The remaining notes are on the crystal's structure and ground state.", "Without a U, r²SCAN can turn an insulating sulfide or selenide with moments into a metal, as r²SCAN did GaV₄S₈ in our tests, though most such metals had no gap in HSE06 either.", "r²SCAN can give a metal moments that are too large, or that the real one lacks, and can choose the wrong order."], "caution": "The crystal's structure or ground state is in some doubt; see the notes after the results.", "structure": {"cell": {"a": 9.733}, "sites": [["Ba", "8c", 0.25, 0.25, 0.25], ["Hf", "4a", 0, 0, 0], ["V", "4b", 0.5, 0.5, 0.5], ["S", "24e", 0.2561, 0, 0]], "relaxed_in": "r²SCAN", "starting_structure": "a calculated one from the Alexandria database"}, "values": {"filled_shells": {"Ba 5p": {"electrons_per_atom": 6.0, "centre_eV": -12.62, "lower_mark_eV": -13.3, "upper_mark_eV": -11.9}, "Hf 5d": {"electrons_per_atom": 2.9, "centre_eV": null, "lower_mark_eV": null, "upper_mark_eV": -1.6}, "V 3d": {"electrons_per_atom": 3.6, "centre_eV": -2.73, "lower_mark_eV": -5.8, "upper_mark_eV": -0.2}, "S 3p": {"electrons_per_atom": 4.9, "centre_eV": -2.55, "lower_mark_eV": -4.4, "upper_mark_eV": -0.7}}, "states_at_the_fermi_level_per_eV_per_atom": 0.62, "mean_states_per_eV_per_atom_in_ranges_from_the_fermi_level": {"−1.5 to 0 eV": 0.74, "−0.3 to 0 eV": 0.53, "0 to 0.3 eV": 0.47, "0 to 1.5 eV": 0.21}, "shares_at_the_fermi_level_percent": {"S 3p": 49, "V 3d": 45, "Ba 5d": 3, "Hf 5d": 1, "the rest": 2}, "states_at_the_fermi_level_per_eV_per_atom_of_its_element": {"Ba 5d": 0.093, "Hf 5d": 0.076, "V 3d": 2.77, "S 3p": 0.5}}, "ground_state": {"method": "r²SCAN", "program": "our DFT code", "energy_above_hull_meV_per_atom": 99, "magnetic_order": "ferromagnetic"}, "notes_on_the_results": {"notes": ["Part of Hf 5d lies far down, among the s bands, which pull its lower mark down to −12.3 eV, and can pull its centre too, which comes out at −4.26 eV, so neither is given as a value.", "Within 1.5 eV of the Fermi level the density of states, per eV and atom and averaged over about 0.1 eV, is highest (1.17) at −1.05 eV. It stays above half of that from −1.78 to −0.73 eV, which reaches beyond those 1.5 eV. Within 1.5 eV of the Fermi level it is lowest (0.011) at +0.60 eV.", "The remaining notes are on the crystal's structure and ground state.", "The V ions lie on a symmetry axis and, by a rough count from the net moment, may have their d level partly filled. Uniform strains that split it led to no clearly lower state, but no run started from a Jahn–Teller distortion that alternates from ion to ion. So r²SCAN could have missed a gap that needs such a distortion, or an order of the orbitals or charges."]}, "run_times": {"this_property": ["Our DFT code, r²SCAN single point with density of states, 2 runs (10 atoms, 7×7×7 k-mesh, 12×12×12 k-mesh for the density of states, spin-polarised): 25 to 44 s each on 16 vCPUs (Intel Xeon).", "Of these, the runs added for the analysis of the shells (methods run: r²SCAN) used 6.7 vCPU-minutes.", "Of these, the runs added for the analysis of the Fermi level (methods run: r²SCAN) used 12 vCPU-minutes.", "A calculation may also rest on runs that weren't added for it."]}}